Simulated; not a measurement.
{"formula": "SrPt2Zn", "space_group": "R-3m", "property": "electric field gradients and quadrupole couplings", "method": {"name": "r²SCAN", "program": "dft", "known_error": "These runs use's own PAW data, which differ from the ground state's."}, "notes": ["The gradients are for atoms at rest. Vzz is the tensor's principal value of largest size. A coupling is the size of eQVzz/h, for the isotope's tabulated quadrupole moment Q (Stone, IAEA, INDC(NDS)-0833, 2021). A site's number counts its element's sites in the structure's order.", "Spin–orbit coupling is left out, which can move the gradients at and beside Pt. In our tests it moved some heavy elements' by next to nothing, and Bi's in Bi₂Se₃ by over half.", "We haven't compared a gradient at Pt with measurement, so the known error doesn't cover it."], "caution": "Some of these results are doubtful; see the notes after them.", "values": {"sites": {"Sr1": {"Vzz_1e21_V_per_m2": 5.52, "asymmetry": 0.0, "isotope": "87Sr", "quadrupole_coupling_size_MHz": 40.7, "highest_NQR_line_MHz": 6.78}, "Sr2": {"Vzz_1e21_V_per_m2": -0.06, "asymmetry": 0.0, "isotope": "87Sr", "quadrupole_coupling_size_MHz": 0.433, "highest_NQR_line_MHz": 0.072}, "Pt": {"Vzz_1e21_V_per_m2": -28.6, "asymmetry": 0.22, "Vzz_axis": "at right angles to c"}, "Zn1": {"Vzz_1e21_V_per_m2": -7.06, "asymmetry": 0.0, "isotope": "67Zn", "quadrupole_coupling_size_MHz": 20.8, "highest_NQR_line_MHz": 6.25}, "Zn2": {"Vzz_1e21_V_per_m2": -7.84, "asymmetry": 0.0, "isotope": "67Zn", "quadrupole_coupling_size_MHz": 23.1, "highest_NQR_line_MHz": 6.94}}}, "structure": {"cell": {"a": 5.642, "c": 24.8}, "sites": [["Sr", "3a", 0, 0, 0], ["Sr", "6c", 0, 0, 0.1393], ["Pt", "18h", 0.1665, 0.8335, 0.2525], ["Zn", "3b", 0, 0, 0.5], ["Zn", "6c", 0, 0, 0.3329]], "relaxed_in": "r²SCAN", "starting_structure": "a guess, made by putting other elements into another crystal's structure, and relaxing or resizing it with learned potentials"}, "ground_state": {"method": "r²SCAN", "program": "dft", "energy_above_hull_meV_per_atom": 0, "magnetic_order": "none"}, "notes_on_the_results": {"notes": ["By Löwdin's projections in the DFT code, Pt's d orbitals hold 9.17 electrons, and dxy + dx²−y² − (dxz + dyz)/2 − dz² is +0.12, with z along the axis of Vzz. These counts move charge from anions to cations, so they compare only between sites with like neighbours, and to about 0.03 electron. A positive imbalance makes Vzz more positive, but uneven p orbitals, which aren't counted, often outweigh it.", "The gradient at Pt is what is left of large parts that cancel.", "At Sr1, Sr2, Zn1 and Zn2, a coarser mesh of k-points may change the gradient by up to a quarter, or by 0.04 × 10²¹ V/m² where it is small."]}, "run_times": {"this_property": ["r²SCAN single point with electric field gradients (12 atoms, 864 k-points): 56 s on 4 vCPUs (Intel Xeon).", "r²SCAN single point with electric field gradients on a coarser k-mesh as a check (12 atoms, 392 k-points): 49 s on 4 vCPUs (Intel Xeon).", "r²SCAN single point (12 atoms, 392 k-points): 36 s on 4 vCPUs (AMD EPYC).", "Together these used 9.4 vCPU-minutes."]}}